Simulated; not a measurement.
{"formula": "PrGa2", "space_group": "P6/mmm", "property": "relaxed structure and formation energy", "method": {"name": "r²SCAN", "program": "our DFT code", "known_error": "On compounds of trivalent lanthanides with 4f in the core in our tests, it missed measured volumes by 1.5% and five formation enthalpies by 0.1 eV per atom on average. Its competing phases and elements may have used one too. Put on one zero, their energies agreed within 0.13 meV per atom in nine of ten, but about one magnetic run in fifty ended in another state."}, "notes": ["A learned potential took the relaxation's first steps, and DFT finished it. No distortion of lower symmetry was looked for, except any that an order of spins or orbitals brings, so the crystal may be unstable against one.", "The hull is built from a list of measured and predicted phases of these elements, in the same method. Most of those were relaxed by a learned potential and then loosely by DFT, which in a few left the potential's cell as it was.", "The states at the Fermi level are averaged over about 0.1 eV.", "The formation energy is relative to double hcp Pr and α-Ga.", "Pr is calculated as trivalent, with its 4f electrons held in the core, so their moment and levels are left out. Its PAW file is pslibrary's, regenerated with an added f projector that was set by agreement with VASP.", "Holding 4f in the core leaves false steps in formation energy from one lanthanide to the next. The energy above the hull mostly cancels these steps. A frozen 4f shell overstates the lanthanides' contraction. In our r²SCAN tests against measured cells, insulators' volumes were typically 2% too large with Pr or Nd and 1 to 2% too small with Dy to Tm, against 0.5% too large with Y, La or Lu."], "structure": {"cell": {"a": 4.26, "c": 4.376}, "sites": [["Pr", "1a", 0, 0, 0], ["Ga", "2d", "1/3", "2/3", 0.5]], "relaxed_in": "r²SCAN", "before_relaxation": {"source": "a measured one from the Crystallography Open Database", "space_group": "P6/mmm", "cell": {"a": 4.28, "c": 4.286}, "sites": [["Pr", "1a", 0, 0, 0], ["Ga", "2d", "1/3", "2/3", 0.5]]}}, "values": {"formation_energy_eV_per_atom": -0.812, "energy_above_hull_meV_per_atom": 0, "band_gap_eV": 0.0, "states_at_fermi_level_per_eV_per_atom": 0.41, "unenhanced_sommerfeld_coefficient_mJ_per_K2_per_mol_of_atoms": 0.97, "density_g_per_cm3": 6.77, "volume_Å3_per_atom": 22.92, "magnetic_order_without_4f_moments": "none", "dimensions_of_bonding": 3, "is_polar": false, "nearest_neighbours_Å": {"Ga–Ga": 2.46, "Pr–Ga": 3.29}, "neighbours": {"Pr": "12 Ga at 3.29 Å", "Ga": "3 Ga at 2.46 Å and 6 Pr at 3.29 Å"}, "lowest_mixture_of_other_formulas": [{"formula": "Pr3Ga8", "space_group": "Immm", "share_of_atoms": 0.524, "formation_energy_eV_per_atom": -0.698, "structure_is_from": "Alexandria"}, {"formula": "Pr2Ga3", "space_group": "Cmcm", "share_of_atoms": 0.476, "formation_energy_eV_per_atom": -0.763, "structure_is_from": "Alexandria"}], "energy_above_that_mixture_meV_per_atom": -83}, "measured": ["Measured at an unlisted temperature: a = 4.280 Å and c = 4.286 Å (Yatsenko et al., Journal of the Less-Common Metals 64, 185, 1979; COD 1523114). The relaxed volume is 1.1% larger.", "The measured Néel temperature is 7.2 K, by neutron diffraction and specific heat (Ball et al., Journal of Magnetism and Magnetic Materials, 1993). The calculation holds the 4f electrons of Pr in the core, and so leaves out their moments.", "The measured direction of the moments is along a, below 3.5 K, by neutron diffraction (Ball et al., Journal of Magnetism and Magnetic Materials, 1993). The calculation holds the 4f electrons of Pr in the core, and so leaves out their moments.", "Measured: formation enthalpy -207.9 kJ/mol (high-temperature direct synthesis calorimetry).", "Measured: formation enthalpy -207.9 kJ/mol, or -0.7182 eV/atom (high-temperature direct synthesis calorimetry).", "Measured: volume 22.66 Å³/atom (diffraction).", "Measured: volume 22.83 Å³/atom (diffraction)."], "notes_on_the_results": {"notes": ["Learned potentials relaxed some other structures of this formula and put them higher, and DFT didn't calculate them. The nearest are in space groups Imma and Fd-3m, and are estimated to lie about 115 and 205 meV per atom higher.", "The relaxed crystal is itself among the listed phases, one from the Materials Project, and the Materials Project or the COD lists a sample in its space group.", "No lower state came from starting with parallel spins."]}, "run_times": {"relaxation_and_ground_state": ["Our DFT code, r²SCAN single point, 4 runs (3 atoms): from 4 s (8×8×8 k-mesh, light settings) to 6 s (8×8×8 k-mesh, spin-polarised, light settings) on 4 vCPUs (AMD EPYC), summing to 20 s.", "Our DFT code, r²SCAN relaxation (3 atoms, 9×9×9 k-mesh, 4 steps): 6 s on 4 vCPUs (AMD EPYC).", "Our DFT code, r²SCAN relaxation (3 atoms, 3,840 k-points, 4 steps): 9 s on 16 vCPUs (AMD EPYC).", "Our DFT code, r²SCAN single point with band energies (3 atoms, 9×9×9 k-mesh, bands at 258 k-points): 7 s on 4 vCPUs (AMD EPYC).", "Together these used 4.6 vCPU-minutes."]}}